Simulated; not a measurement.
{"formula": "YbNiSn", "space_group": "Pnma", "property": "electric field gradients and quadrupole couplings", "method": {"name": "r²SCAN", "program": "our DFT code", "known_error": "In our tests on 74 crystals, 83 quadrupole couplings of various elements lay typically 10% from the measured ones, and within 25% four times in five, though small ones can be far off."}, "notes": ["The gradients are for atoms at rest. Vzz is the tensor's principal value of largest size. A coupling is the size of eQVzz/h, for the isotope's tabulated quadrupole moment Q (Stone, IAEA, INDC(NDS)-0833, 2021).", "Spin–orbit coupling is left out, which can move the gradients at and beside Yb and Sn. In our tests it moved some heavy elements' by next to nothing, and Bi's in Bi₂Se₃ by over half.", "The gradient at Ni is less sure than the known error says. In our repeats of gradients over 0.3 × 10²¹ V/m² that passed our other checks, our DFT code's and VASP's sizes differed by over a quarter at 17 of 48 sites of Ni and 12 of 44 of Ir, against 4% of all others.", "The remaining notes are on the crystal's structure and ground state.", "r²SCAN binds trivalent Yb too weakly, by about 0.6 eV for each Yb atom beyond its usual error, and divalent YbCl₂ by 0.4, in our tests against measurement. It also puts Yb's filled 4f levels too high, which narrows the gap of a compound of divalent Yb or closes it."], "caution": "Some of these results are doubtful; see the notes after them.", "structure": {"cell": {"a": 7.136, "b": 4.458, "c": 7.556}, "sites": [["Yb", "4c", -0.0164, 0.25, 0.1936], ["Ni", "4c", 0.1984, 0.25, 0.591], ["Sn", "4c", 0.3187, 0.25, 0.9158]], "relaxed_in": "r²SCAN", "starting_structure": "a measured one from the Crystallography Open Database"}, "values": {"sites": {"Yb": {"Vzz_1e21_V_per_m2": null}, "Ni": {"Vzz_1e21_V_per_m2": 2.57, "asymmetry": 0.44, "Vzz_axis": "towards a neighbouring Sn", "isotope": "61Ni", "quadrupole_coupling_size_MHz": 10.0, "highest_NQR_line_MHz": 5.19}, "Sn": {"Vzz_1e21_V_per_m2": 10.0, "asymmetry": 0.04}}}, "ground_state": {"method": "r²SCAN", "program": "our DFT code", "energy_above_hull_meV_per_atom": 0, "magnetic_order": "none"}, "notes_on_the_results": {"notes": ["In 10²¹ V/m², Vzz comes out as +6.27 (asymmetry 0.59) at Yb. That isn't given as a value, since the f shell may be partly filled, and this calculation can't be relied on for which of its orbitals are filled.", "By Löwdin's projections, Ni's d orbitals hold 8.92 electrons, and dxy + dx²−y² − (dxz + dyz)/2 − dz² is −0.01, with z along the axis of Vzz. These counts move charge from anions to cations, so they compare only between sites with like neighbours, and to about 0.03 electron. A positive imbalance makes Vzz more positive, but uneven p orbitals, which aren't counted, often outweigh it.", "At Sn, a coarser mesh of k-points may change the gradient by up to a quarter, or by 0.04 × 10²¹ V/m² where it is small.", "The remaining notes are on the crystal's structure and ground state.", "Learned potentials relaxed some other structures of this formula and put them higher, and DFT didn't calculate them, so one may still be lower.", "Spin–orbit coupling takes the ground state's density of states at the Fermi level from 1.00 to 2.05 per eV per atom. So large a change may come from a sharp peak, and is then unreliable."]}, "run_times": {"this_property": ["Our DFT code, r²SCAN single point with electric field gradients, 2 runs (12 atoms): 28 s (400 k-points) and 33 s (792 k-points) on 16 vCPUs (AMD EPYC).", "Our DFT code, r²SCAN single point (12 atoms, 400 k-points): 30 s on 16 vCPUs (AMD EPYC).", "Together these used 24 vCPU-minutes."]}}